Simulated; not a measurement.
{"formula": "Li6Pb2O7", "space_group": "P-1", "property": "band gap", "method": {"name": "HSE06, without phonons or spin–orbit coupling, but for the values that name the coupling", "program": "dft", "known_error": "In our tests on 150 semiconductors to which it gave 1 to 4 eV, HSE06 missed the measured gap by 0.3 eV on average, and was up to about 1 eV too narrow in ionic ones."}, "notes": ["HSE06's band edges were sought on its k-mesh, at points where the ground state's bands lie at or near their edges, and where its own levels pointed to a narrower gap. So a place that symmetry doesn't fix is usually taken from those bands, and is only rough.", "The change that spin–orbit coupling makes to the gap is from HSE06 made self-consistent with it.", "Coordinates of k are in the reciprocal axes of the conventional cell."], "values": {"band_gap_eV": 2.81, "gap_type": "indirect", "valence_top_at": "near k = (0.1, 0.29, 0.17)", "conduction_bottom_at": "Γ", "least_direct_gap_eV": 2.84, "least_direct_gap_at": "Γ", "band_gap_with_spin_orbit_eV": 2.82, "gap_type_with_spin_orbit": "indirect, but nearly direct", "least_direct_gap_with_spin_orbit_eV": 2.85}, "structure": {"cell": {"a": 5.569, "b": 5.499, "c": 6.112, "alpha": 67.2, "beta": 85.45, "gamma": 81.47}, "sites": [["Li", "2i", 0.123, 0.3756, 0.6782], ["Li", "2i", 0.138, 0.2499, 0.1641], ["Li", "2i", 0.4829, 0.7627, 0.5786], ["Pb", "2i", 0.3492, 0.7466, 0.0694], ["O", "1a", 0, 0, 0], ["O", "2i", 0.2078, 0.4482, 0.3572], ["O", "2i", 0.2874, 0.5254, 0.8519], ["O", "2i", 0.4616, -0.0084, 0.2438]], "relaxed_in": "r²SCAN", "starting_structure": "a calculated one from the Open Quantum Materials Database"}, "ground_state": {"method": "r²SCAN", "program": "dft", "energy_above_hull_meV_per_atom": 16, "band_gap_eV": 1.93, "band_gap_with_spin_orbit_eV": 1.94, "magnetic_order": "none"}, "run_times": {"this_property": ["HSE06 single point with band energies, 2 runs (15 atoms): 7 s (3×3×3 k-mesh, bands at 1 k-point) and 21 s (64 k-points, bands at 3 k-points) on 16 vCPUs (AMD EPYC).", "HSE06+SOC single point with band energies (15 atoms, 3×3×3 k-mesh, bands at 1 k-point): 32 s on 16 vCPUs (AMD EPYC).", "Together these used 16 vCPU-minutes."]}}